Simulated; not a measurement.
{"series": "surface segregation, as the crystal changes (dopant: Si; face: (001)-2×1; cover: H)", "what_changes": "the crystal", "about": "These values are gathered from the members' own records, and the series may have further members that aren't given here. A pair of members is compared in the methods that have both. The methods disagree on it if two put it in opposite orders, each by more than any stated margin, and it's otherwise too close to tell if one is within that margin. Signs are counted likewise. A percentage is null where the mean size is within the margin. Agreement between methods doesn't show that they're right.", "quantities": [{"quantity": "the segregation energy from a deep layer to the lowest site in the outermost layer of the atoms that it replaces, with any cover left in place, in eV", "methods_and_checks": ["Plane-wave PAW DFT on slabs in the DFT code, with no zero-point terms. The structures were relaxed with r²SCAN+rVV10, and any other method is a single point on those. This sort of step missed our check against measurements. Against 6 measured segregation enthalpies on Si(001) and Ge(001), r²SCAN+rVV10 was off by 0.29 eV on average (53% of their mean size), and too low in 4. On the same structures the error was 0.30 eV (53%) in HSE06-D3(BJ), 0.26 eV (47%) in rev-vdW-DF2, 0.28 eV (51%) in RPBE. Of 9 differences over 0.3 eV between those cases, r²SCAN+rVV10 had the right sign in 8, and was off by 0.39 eV (72%) on average. The references are all one laboratory's, from growth that may not have reached equilibrium, and no compound was checked. RPBE has no dispersion term, so can put a state that dispersion binds, as it does a large adsorbed molecule, far too high. The methods' agreement is therefore also counted without it. "], "members": [{"member": "Ge, in a cell of four dimers", "r²SCAN+rVV10": -0.13, "HSE06-D3(BJ)": -0.12, "rev-vdW-DF2": -0.13, "RPBE": -0.13}, {"member": "diamond", "r²SCAN+rVV10": -3.16, "HSE06-D3(BJ)": -2.94, "rev-vdW-DF2": -3.14, "RPBE": -3.07, "ωB97M-V": -3.14}], "agreement": {"margin": 0.03, "all methods but RPBE": {"on_each_member's_sign": {"agree": 2, "disagree": 0}, "on_each_pair's_order": {"agree": 1, "disagree": 0}}, "all methods": {"on_each_member's_sign": {"agree": 2, "disagree": 0}, "on_each_pair's_order": {"agree": 1, "disagree": 0}}, "HSE06-D3(BJ) against r²SCAN+rVV10": {"on_each_member's_sign": {"agree": 2, "disagree": 0}, "on_each_pair's_order": {"agree": 1, "disagree": 0}, "mean_difference": 0.115, "mean_absolute_difference_as_percent_of_the_mean_size": 7.0, "mean_absolute_difference_in_changes_between_members_as_percent_of_their_mean_size": 6.9}, "rev-vdW-DF2 against r²SCAN+rVV10": {"on_each_member's_sign": {"agree": 2, "disagree": 0}, "on_each_pair's_order": {"agree": 1, "disagree": 0}, "mean_difference": 0.01, "mean_absolute_difference_as_percent_of_the_mean_size": 0.6, "mean_absolute_difference_in_changes_between_members_as_percent_of_their_mean_size": 0.7}, "RPBE against r²SCAN+rVV10": {"on_each_member's_sign": {"agree": 2, "disagree": 0}, "on_each_pair's_order": {"agree": 1, "disagree": 0}, "mean_difference": 0.045, "mean_absolute_difference_as_percent_of_the_mean_size": 2.7, "mean_absolute_difference_in_changes_between_members_as_percent_of_their_mean_size": 3.0}}}, {"quantity": "the segregation energy from a deep layer to the lowest site in the second outermost layer of the atoms that it replaces, with any cover left in place, in eV", "methods_and_checks": ["Plane-wave PAW DFT on slabs in the DFT code, with no zero-point terms. The structures were relaxed with r²SCAN+rVV10, and any other method is a single point on those. This sort of step missed our check against measurements. Against 6 measured segregation enthalpies on Si(001) and Ge(001), r²SCAN+rVV10 was off by 0.29 eV on average (53% of their mean size), and too low in 4. On the same structures the error was 0.30 eV (53%) in HSE06-D3(BJ), 0.26 eV (47%) in rev-vdW-DF2, 0.28 eV (51%) in RPBE. Of 9 differences over 0.3 eV between those cases, r²SCAN+rVV10 had the right sign in 8, and was off by 0.39 eV (72%) on average. The references are all one laboratory's, from growth that may not have reached equilibrium, and no compound was checked. RPBE has no dispersion term, so can put a state that dispersion binds, as it does a large adsorbed molecule, far too high. The methods' agreement is therefore also counted without it. "], "members": [{"member": "Ge, in a cell of four dimers", "r²SCAN+rVV10": 0.0, "HSE06-D3(BJ)": 0.0, "rev-vdW-DF2": 0.0, "RPBE": -0.01}, {"member": "diamond", "r²SCAN+rVV10": -2.08, "HSE06-D3(BJ)": -1.94, "rev-vdW-DF2": -2.0, "RPBE": -1.93, "ωB97M-V": -2.06}], "agreement": {"margin": 0.03, "all methods but RPBE": {"on_each_member's_sign": {"agree": 1, "disagree": 0, "too_close_to_tell": 1}, "on_each_pair's_order": {"agree": 1, "disagree": 0}}, "all methods": {"on_each_member's_sign": {"agree": 1, "disagree": 0, "too_close_to_tell": 1}, "on_each_pair's_order": {"agree": 1, "disagree": 0}}, "HSE06-D3(BJ) against r²SCAN+rVV10": {"on_each_member's_sign": {"agree": 1, "disagree": 0, "too_close_to_tell": 1}, "on_each_pair's_order": {"agree": 1, "disagree": 0}, "mean_difference": 0.07, "mean_absolute_difference_as_percent_of_the_mean_size": 6.7, "mean_absolute_difference_in_changes_between_members_as_percent_of_their_mean_size": 6.7}, "rev-vdW-DF2 against r²SCAN+rVV10": {"on_each_member's_sign": {"agree": 1, "disagree": 0, "too_close_to_tell": 1}, "on_each_pair's_order": {"agree": 1, "disagree": 0}, "mean_difference": 0.04, "mean_absolute_difference_as_percent_of_the_mean_size": 3.8, "mean_absolute_difference_in_changes_between_members_as_percent_of_their_mean_size": 3.8}, "RPBE against r²SCAN+rVV10": {"on_each_member's_sign": {"agree": 1, "disagree": 0, "too_close_to_tell": 1}, "on_each_pair's_order": {"agree": 1, "disagree": 0}, "mean_difference": 0.07, "mean_absolute_difference_as_percent_of_the_mean_size": 7.7, "mean_absolute_difference_in_changes_between_members_as_percent_of_their_mean_size": 7.7}}}]}